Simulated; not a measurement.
{"formula": "In3VO6", "space_group": "R-3", "property": "vacancy", "of": {"defect": "V vacancy", "charge": 0}, "method": {"name": "r²SCAN+U (U = 1 eV on V) supercell, relaxed in a fixed cell", "program": "dft", "known_error": ""}, "notes": ["Only the neutral defect was calculated, though in a crystal with a gap a charged one may cost less.", "An element's sites are numbered in the order in which the structure lists them.", "The remaining notes are on the crystal's structure and ground state.", "In our tests on oxides, the gap in r²SCAN with a U missed measured ones by 0.5 eV on average, and was about as often too wide as too narrow.", "r²SCAN+U can choose the wrong magnetic order, or give one to a crystal that really has none."], "caution": "Some of these results are doubtful; see the notes after them.", "structure": {"cell": {"a": 9.013, "c": 10.575}, "sites": [["In", "18f", 0.0421, 0.2676, 0.2061], ["V", "3a", 0, 0, 0], ["V", "3b", 0, 0, 0.5], ["O", "18f", 0.0246, 0.2061, 0.4023], ["O", "18f", 0.0261, 0.186, 0.8807]], "relaxed_in": "r²SCAN+U (U = 1 eV on V)", "starting_structure": "a calculated one from the Alexandria database"}, "values": {"formation_energy_with_its_atom_put_in_its_element_eV": null, "element_as": null, "change_of_net_moment_muB": null}, "ground_state": {"method": "r²SCAN+U", "program": "dft", "energy_above_hull_meV_per_atom": 31, "magnetic_order": "ferromagnetic", "kind_of_order_is_decided_in_this_method": false}, "notes_on_the_results": {"notes": ["Those differ slightly, which adds to the error of any difference between the runs, and can by itself fail a check.", "Another defect let the crystal relax to a form that is 3 meV per atom lower, so the crystal is unstable at 0 K.", "Its energy isn't settled. It changes how the orbitals are filled over 5.3 Å away, so the supercell has left the crystal's state. In a supercell of 80 atoms that repeats every 10.6 Å, the calculation gave 5.28 eV for the vacancy on V1, against V's fitted energy. The vacancy is set against the supercell relaxed without it, which lies 0.12 eV under the undistorted crystal. The cell's net moment changed by −5.00 μB. A lone vacancy's energy in this crystal may be very different, so nothing here counts as a value. A learned potential (PET-OMat) gave DFT its first guess. Four further starting structures for DFT, on one of the sites, had a new bond or two between the vacancy's anions, or one anion moved into the empty site. Those gave no clearly lower form.", "The remaining notes are on the crystal's structure and ground state.", "The magnetic order is undecided, since the lowest states are too close to rank with confidence.", "The gap depends on the order: in r²SCAN+U and on the same k-points, another state, with a net moment of 1.0 μB per formula unit, has a gap that is 0.13 eV wider."]}, "run_times": {"this_property": ["The learned potential PET-OMat, relaxations of a supercell with a vacancy (79 atoms, 2 defect positions): 37 s on 16 vCPUs (Intel Xeon).", "r²SCAN+U relaxation in a fixed cell, 14 runs (3×3×3 k-mesh, spin-polarised): from 2.2 min (79 atoms, 6 steps) to 48 min (79 atoms, 28 steps) on 16 vCPUs (AMD EPYC), summing to 4.4 h.", "r²SCAN+U single point, 2 runs (20 atoms, spin-polarised): 22 s (108 k-points) and 36 s (6×6×6 k-mesh) on 4 vCPUs (Intel Xeon).", "r²SCAN+U relaxation in a fixed cell, with its SCF unconverged (79 atoms, 3×3×3 k-mesh, spin-polarised): 15 min on 16 vCPUs (AMD EPYC).", "r²SCAN+U relaxation in a fixed cell (79 atoms, 3×3×3 k-mesh, spin-polarised, 8 steps): 2.2 h on 32 vCPUs (Intel Xeon).", "r²SCAN+U single point, 2 runs (54 k-points, spin-polarised): 3.2 min (79 atoms) and 8.8 min (80 atoms) on 16 vCPUs (AMD EPYC).", "Together these used 148 vCPU-hours.", "Its runs, timed or not, include those on the perfect crystal, but not any shared ones behind its element's energy."]}}